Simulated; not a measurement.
{"material": "amorphous Si₄₆Ag₁₃Ge₁₀Te₃₁", "family": "selector and phase-change alloys", "design": {"base": "Si", "second": "Ag", "second_percent": 13, "third": "Ge", "third_percent": 10, "fourth": "Te", "fourth_percent": 31}, "nominal_atomic_percent": {"Ag": 13.0, "Ge": 10.0, "Si": 46.0, "Te": 31.0}, "method": "One cell of this glass, which learned potentials quenched from the melt and DFT then relaxed. One cell's values scatter about the glass's. The melts were cooled under a load, which was chosen to bring six trial glasses near their measured densities. So fast a quench leaves more disorder than a real glass has, and the composition may really crystallise or unmix. VASP then calculated the cells in r²SCAN+rVV10 at one k-point, without spin. A cell counts as relaxed if no force is over 0.15 eV/Å. A learned potential proposes how the ions follow a strain or a field, and directions in which it slides are pinned. That can leave one cell's modulus a fifth too high. The moduli are Voigt's averages, an upper bound. Neighbours are counted within 0.4 Å of the sum of their covalent radii but not across four-membered rings, and their means are over the atoms. The mean bond length averages each kind of bond's median. The formation energy is from the elements' crystals and molecules, whose runs had their own cutoff and k-meshes, with no correction. The electrons' responses are plain r²SCAN's. The spectrum is of independent electrons on a finer mesh, with the empty bands raised by HSE06's shift. Tauc's line is fitted where α is 100,000 to 400,000 per cm. The index is at 1550 nm, from that spectrum alone. The index leaves out the defects' absorption, below the Tauc gap or under 0.25 eV in r²SCAN. A nearly gapless cell's index can be a fifth from the others'.", "check_against_measurements": {"summary": "Against measurements on chalcogenide films and glasses, this method's mean error, and its root-mean-square error in a change, were: density 3% low and 4% (32 cases, and 1 with no value); Young's modulus 14% low and 20% (32 cases); index 7% high and 11% (18 cases); dielectric constant κ 4% high and 24% (8 cases, and 2 with no value); Tauc gap 22% low and 29% (27 cases). Over amorphous materials of all sorts, they were 1% high and 2% for 50 bond lengths, and 1% high and 13% for 53 coordination numbers. Between like materials the Tauc gap did no better than predicting no change. There were too few cases to judge dielectric constant κ. No formation energy or thermal conductivity was compared.", "properties": {"density": {"bar": "met", "least_change_taken_as_resolved": "10%"}, "Young's modulus": {"bar": "missed, with an error in a change of 20%, against a bar of 13% and 44% for predicting no change", "least_change_taken_as_resolved": "22%"}, "refractive index": {"bar": "missed, with an error in a change of 11%, against a bar of 3.5% and 22% for predicting no change", "least_change_taken_as_resolved": "13%"}, "mean bond length": {"bar": "missed, with an error in a change of 2.7% among films, against a bar of 2% and 22% for predicting no change", "least_change_taken_as_resolved": "4%"}, "mean coordination number": {"bar": "missed, with an error in a change of 13% (15% among films), against a bar of 10% and 69% for predicting no change", "least_change_taken_as_resolved": "17%"}}, "failed": {"Tauc gap, between like materials": "an error in a change of 29%, against a bar of 9% and 24% for predicting no change"}}, "atoms_in_the_cell": {"Ag": 14, "Ge": 10, "Si": 47, "Te": 32}, "density_g_per_cm3": 4.873, "youngs_modulus_gpa": 52.752, "mean_coordination": 3.922, "mean_bond_length_angstrom": 2.579, "formation_energy_ev_per_atom": 0.14, "refractive_index": 4.511, "bulk_modulus_gpa": 40.514, "shear_modulus_gpa": 20.558, "hse06_gap_between_levels_at_gamma_ev": 0.469, "failures": ["It gave no response to a field. Its gap in r²SCAN is under 0.25 eV, which is too narrow for a finite field."], "structure_from_the_learned_potential": {"cubic_cell_side_angstrom": 13.708, "positions_angstrom": {"Ag": [[3.045, 11.652, 13.695], [6.576, 6.575, 11.309], [10.517, 12.232, 12.558], [2.997, 8.553, 2.885], [7.471, 3.905, 3.973], [0.2, 9.045, 3.811], [10.875, 8.397, 7.857], [1.86, 0.026, 10.324], [5.937, 12.679, 5.491], [5.644, 1.438, 11.877], [10.523, 1.304, 2.451], [11.478, 12.814, 5.235], [4.423, 1.316, 5.869], [1.016, 1.735, 13.6]], "Ge": [[9.03, 3.616, 9.545], [13.138, 12.879, 9.178], [4.612, 10.044, 11.184], [8.172, 9.15, 5.079], [6.924, 10.659, 11.998], [6.195, 0.944, 7.641], [12.278, 2.044, 12.35], [7.06, 1.808, 2.167], [11.693, 10.422, 4.378], [13.125, 6.525, 4.55]], "Si": [[0.343, 6.162, 8.11], [0.153, 7.785, 0.328], [0.808, 5.532, 1.106], [7.415, 12.011, 10.112], [4.514, 6.48, 2.441], [10.692, 9.73, 12.402], [0.914, 4.072, 10.958], [7.995, 5.808, 5.701], [11.094, 4.632, 10.313], [5.884, 3.297, 8.234], [7.438, 7.877, 1.566], [8.512, 2.567, 5.818], [12.036, 1.331, 8.624], [0.731, 1.327, 5.643], [12.187, 1.285, 6.309], [0.848, 5.078, 3.45], [9.478, 12.449, 6.584], [8.532, 8.815, 11.813], [7.929, 4.205, 7.394], [9.694, 7.424, 5.772], [6.805, 5.823, 2.558], [10.857, 8.949, 2.702], [12.655, 9.516, 6.394], [8.325, 6.953, 13.316], [10.541, 6.446, 0.11], [3.362, 2.972, 2.82], [13.609, 7.364, 11.732], [9.449, 13.084, 10.524], [8.599, 9.486, 2.774], [5.192, 8.405, 1.094], [11.58, 8.466, 0.534], [8.604, 11.675, 2.013], [7.604, 11.066, 6.342], [3.584, 3.992, 8.609], [10.951, 6.941, 3.864], [1.197, 2.731, 3.735], [12.689, 2.96, 10.161], [9.742, 1.319, 9.202], [0.347, 7.668, 6.341], [1.308, 6.242, 10.209], [13.668, 4.082, 13.099], [8.556, 0.761, 7.291], [7.173, 10.299, 8.49], [4.662, 1.174, 2.162], [2.963, 5.973, 4.173], [6.969, 11.848, 0.37], [12.042, 5.614, 12.219]], "Te": [[3.74, 13.296, 3.86], [5.316, 13.394, 9.756], [7.007, 4.762, 0.199], [3.348, 4.786, 0.813], [1.165, 9.873, 1.347], [3.014, 2.697, 10.763], [4.301, 7.735, 12.504], [2.266, 0.63, 7.491], [10.108, 2.641, 13.553], [8.057, 13.544, 3.682], [10.651, 11.609, 8.771], [8.354, 8.116, 9.333], [10.976, 12.299, 1.52], [3.559, 0.679, 13.66], [12.375, 9.201, 10.511], [3.707, 6.426, 9.338], [6.652, 3.781, 10.684], [5.002, 10.875, 1.766], [0.618, 11.344, 6.972], [0.363, 12.767, 4.3], [2.815, 8.006, 5.729], [13.451, 1.297, 2.283], [6.143, 7.533, 5.534], [4.524, 3.975, 4.854], [4.74, 9.753, 8.583], [1.449, 4.09, 7.165], [7.619, 0.532, 13.491], [10.872, 2.947, 4.928], [13.206, 13.315, 12.168], [2.22, 11.058, 11.199], [11.577, 5.61, 8.014], [10.611, 5.017, 2.194]]}}, "structure_relaxed_by_dft": {"cubic_cell_side_angstrom": 13.756, "positions_angstrom": {"Ag": [[2.845, 11.606, 0.149], [6.729, 6.664, 11.321], [10.592, 12.322, 12.608], [3.28, 8.536, 2.867], [7.429, 3.894, 4.045], [13.291, 8.89, 3.829], [10.94, 8.235, 7.919], [2.067, 13.675, 10.292], [5.938, 12.522, 5.364], [5.647, 1.424, 11.94], [10.544, 1.245, 2.675], [11.451, 12.973, 5.337], [4.415, 1.108, 5.827], [1.005, 1.691, 13.626]], "Ge": [[9.017, 3.75, 9.655], [13.117, 13.034, 9.158], [4.708, 10.013, 11.272], [8.892, 9.544, 5.087], [7.015, 10.718, 12.031], [6.146, 1.052, 7.618], [12.322, 2.059, 12.451], [6.998, 1.782, 2.225], [11.193, 10.535, 4.715], [12.996, 6.122, 4.791]], "Si": [[0.29, 6.207, 8.095], [0.223, 7.815, 0.318], [0.84, 5.527, 1.089], [7.471, 12.123, 10.126], [4.617, 6.39, 2.558], [10.835, 9.858, 12.358], [0.91, 4.073, 10.985], [7.906, 5.891, 5.644], [11.133, 4.721, 10.357], [5.926, 3.384, 8.275], [7.512, 7.858, 1.595], [8.578, 2.718, 5.895], [12.004, 1.432, 8.669], [0.68, 1.309, 5.617], [12.189, 1.378, 6.345], [0.844, 5.048, 3.414], [9.455, 12.633, 6.694], [8.653, 8.881, 11.88], [7.96, 4.36, 7.45], [9.767, 7.4, 5.649], [6.913, 5.799, 2.612], [11.005, 9.212, 2.513], [12.567, 9.532, 6.448], [8.369, 6.987, 13.347], [10.602, 6.518, 0.08], [3.385, 2.868, 2.831], [13.722, 7.446, 11.742], [9.453, 13.261, 10.668], [8.688, 9.514, 2.714], [5.255, 8.34, 1.102], [11.703, 8.53, 0.405], [8.63, 11.726, 1.99], [7.661, 11.12, 6.34], [3.598, 4.064, 8.588], [11.131, 7.123, 3.731], [1.198, 2.69, 3.696], [12.677, 3.004, 10.231], [9.705, 1.443, 9.282], [0.265, 7.69, 6.278], [1.268, 6.254, 10.195], [13.717, 4.1, 13.128], [8.531, 0.899, 7.374], [7.259, 10.379, 8.518], [4.644, 1.06, 2.146], [2.979, 5.884, 4.186], [7.01, 11.968, 0.339], [12.118, 5.698, 12.244]], "Te": [[3.716, 13.19, 3.805], [5.347, 13.504, 9.782], [7.198, 4.715, 0.288], [3.414, 4.704, 0.845], [1.152, 9.754, 1.702], [3.018, 2.718, 10.729], [4.378, 7.646, 12.55], [2.234, 0.615, 7.474], [10.222, 2.584, 0.082], [8.07, 13.589, 3.711], [10.611, 11.763, 8.88], [8.385, 8.178, 9.374], [11.008, 12.365, 1.549], [3.531, 0.588, 13.681], [12.473, 9.224, 10.438], [3.659, 6.494, 9.338], [6.599, 3.868, 10.764], [5.018, 10.84, 1.695], [0.581, 11.286, 7.026], [0.239, 12.824, 4.317], [2.8, 7.955, 5.672], [13.476, 1.194, 2.303], [6.172, 7.678, 5.361], [4.522, 3.851, 4.9], [4.819, 9.809, 8.656], [1.443, 4.133, 7.136], [7.673, 0.662, 13.571], [10.923, 3.043, 4.922], [13.274, 13.365, 11.961], [2.311, 11.01, 11.312], [11.611, 5.483, 7.958], [10.793, 5.086, 2.149]]}}, "run_times": ["melt and quench on the learned potential PET-MAD-S 1.6 (with VASP's single points, to correct its pressure), 6 runs (97 to 103 atoms): 2,835 to 6,716 s each on 4 vCPUs (AMD EPYC, Intel Xeon).", "r²SCAN+rVV10 relaxation in VASP, 6 runs (97 to 103 atoms): 607 to 1,175 s each on 16 vCPUs (AMD EPYC).", "a step, with no result, 4 runs: 60 to 102 s each on 16 vCPUs (AMD EPYC, Intel Xeon).", "r²SCAN+rVV10 elastic constants in VASP, 6 runs (97 to 103 atoms): 573 to 1,263 s each on 16 vCPUs (AMD EPYC, Intel Xeon).", "HSE06 levels in VASP, 4 runs (97 to 103 atoms): 115 to 189 s each on 16 vCPUs (AMD EPYC, Intel Xeon).", "r²SCAN optical spectrum in VASP, 4 runs (97 to 103 atoms): 397 to 534 s each on 16 vCPUs (AMD EPYC, Intel Xeon)."]}